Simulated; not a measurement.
{"formula": "KSeCN", "space_group": "P2_1/c", "property": "dielectric response", "method": {"name": "r²SCAN perturbation theory for the field, and r²SCAN+rVV10 finite displacements for the vibrations, at 0 K", "program": "dft", "known_error": "In our tests against measurements, in r²SCAN, electronic permittivities of main-group and closed-shell compounds were typically 4% too high (65 crystals), and static ones under 20 were 4% off (85, mostly measured at room temperature)."}, "notes": ["The indices and the reflectance, at normal incidence, hold well below the gap and above the vibrations, and the polarisability is by Clausius and Mossotti's relation. A single permittivity is a mean over directions, and the single index and the reflectance follow from the mean electronic permittivity. The principal indices are listed lowest first, and the birefringence is their spread.", "Tensors have x along a and y in the plane of a and b, and a Born tensor is that of the atom at its site's listed position, with a row for each direction of the field.", "The listed frequencies are harmonic, at Γ and transverse, with each degenerate set given once. Stability away from Γ wasn't calculated.", "The remaining notes are on the crystal's structure and ground state.", "The gap in r²SCAN+rVV10 is typically 20 to 30% too narrow, by our tests."], "structure": {"cell": {"a": 4.46, "b": 7.535, "c": 11.351, "beta": 102.85}, "sites": [["K", "4e", 0.1232, 0.2003, 0.4039], ["C", "4e", 0.3447, 0.7153, 0.3807], ["N", "4e", 0.2536, 0.6673, 0.9312], ["Se", "4e", 0.4863, 0.5393, 0.3024]], "relaxed_in": "r²SCAN+rVV10", "starting_structure": "a calculated one from the Materials Project"}, "values": {"static_permittivity": 4.86, "electronic_permittivity": 2.8, "ionic_permittivity": 2.06, "refractive_index": 1.67, "principal_refractive_indices": [1.562, 1.705, 1.749], "birefringence": 0.188, "reflectance_below_the_gap": 0.064, "electronic_polarisability_Å3_per_formula_unit": 8.33, "static_permittivity_tensor": [[4.33, 0, -0.13], [0, 5.39, 0], [-0.13, 0, 4.87]], "electronic_permittivity_tensor": [[2.67, 0, -0.23], [0, 3.06, 0], [-0.23, 0, 2.68]], "born_charges_e": [{"site": "K", "mean": 1.22, "tensor": [[1.19, -0.09, -0.03], [-0.01, 1.22, -0.04], [0.01, 0.12, 1.27]]}, {"site": "C", "mean": 0.55, "tensor": [[0.29, -0.74, -0.53], [-0.77, 1.02, 0.78], [-0.51, 0.74, 0.34]]}, {"site": "N", "mean": -1.16, "tensor": [[-0.9, -0.52, 0.4], [-0.53, -1.54, 0.43], [0.35, 0.48, -1.04]]}, {"site": "Se", "mean": -0.62, "tensor": [[-0.58, 0.19, 0.16], [0.23, -0.7, -0.07], [0.16, -0.09, -0.56]]}], "infrared_active_frequencies_cm-1": [52, 63, 64, 72, 89, 97, 100, 115, 117, 142, 155, 165, 193, 433, 435, 447, 447, 596, 596, 2100, 2101], "permittivity_that_each_adds": [0.01, 0.06, 0.05, 0.1, 0.04, 0.01, 0.0, 0.37, 0.47, 0.56, 0.06, 0.23, 0.07, 0.0, 0.01, 0.0, 0.0, 0.0, 0.0, 0.01, 0.01], "other_optical_frequencies_cm-1": [38, 42, 47, 54, 65, 70, 86, 92, 97, 107, 128, 134, 147, 147, 168, 176, 433, 435, 445, 447, 595, 596, 2092, 2106], "highest_polar_longitudinal_frequency_cm-1": 2116}, "measured": ["The measured highest Raman-active phonon that isn't an LO mode is 2074 cm⁻¹, by Raman scattering (Shlyaykher et al., Chemistry: A European Journal, 2021).", "A measured frequency includes anharmonicity, which a harmonic one leaves out, and a mode that the measurement doesn't see can lie higher."], "ground_state": {"method": "r²SCAN+rVV10", "program": "dft", "energy_above_hull_meV_per_atom": 153, "magnetic_order": "none"}, "notes_on_the_results": {"notes": ["Of the 2.06 that the ions add to the mean permittivity, 0.56 comes from the vibration at 142 cm⁻¹ (kinetic energy 46% N, 42% K and 11% C), 0.47 from that at 117 cm⁻¹ (67% K and 19% Se) and 0.37 from that at 115 cm⁻¹ (73% K and 22% Se). The polar vibrations' mean frequency, weighted by what each adds and taken over inverse squares, is 120 cm⁻¹. That leaves out those under 64 cm⁻¹, which together add only 0.07.", "The lowest optical vibration's kinetic energy is 61% Se, 26% K and 12% N, and the highest one's 58% C and 41% N.", "The structure's symmetry forbids piezoelectricity."]}, "run_times": {"this_property": ["r²SCAN+rVV10 finite-difference Γ-point phonons with their ground state (16 atoms, 30 k-points): 2.8 min on 16 vCPUs (Intel Xeon).", "r²SCAN DFPT permittivity and Born charges with their ground state (16 atoms, 30 k-points, further k-points of its own for the field's response): 17 s on 16 vCPUs (Intel Xeon).", "Together these used 49 vCPU-minutes."]}}